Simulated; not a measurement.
{"property": "capture of carriers at a defect's level", "host": "wurtzite AlN", "formula": "AlN", "space_group": "P6_3mc", "defect": "Sc on a site of Al next to a vacancy of Al", "symbol": "Sc_Al–v_Al", "level": "(-2/-3)", "series": ["Capture at the levels of Sc_Al–v_Al in wurtzite AlN", "Capture at the (-2/-3) level of Sc_Al in wurtzite AlN, alone and with a neighbouring defect", "Capture at the (-2/-3) level of v_Al in wurtzite AlN, alone and with a neighbouring defect"], "method": "Every value is calculated by DFT, and not measured, in our plane-wave PAW DFT code. Each is under its method's name: the screened hybrid HSE06; DD-r²SCAN, which is r²SCAN with a share of 1/ε∞ = 0.236 of unscreened exact exchange; the middle-range hybrid HISS; or plain r²SCAN, whose gap is too narrow. The cell has 160 sites, on r²SCAN's lattice, with one mean-value k-point and smooth cutoffs centred on 480 eV (HSE06 and HISS) and 510 eV (DD-r²SCAN and r²SCAN). Each charge's start came from a search of many sites, shapes and spins in r²SCAN and HSE06, on an earlier build. HSE06 relaxed those starts. To find two states that a downhill path joins, one charge's structure is then given the other charge and relaxed. Each method relaxed both states at those spins, and followed each along the line through the minima, with closed shells kept unpolarised. Lower electronic states were searched for at both minima's structures, and not at the other points. The points take a looser SCF tolerance than the default, which moved a test's energy by under 0.2 meV. Where the carrier leaves its orbital on the defect, the difference of the two curves is extended as a straight line. Levels have Kumagai and Oba's correction (Phys. Rev. B 89, 195205), and count from that method's own band edges. The ions beyond the cell are added, as a second vibration that a point charge displaces, to the relaxation energies, Huang–Rhys factors, light, barriers and cross-sections. Cross-sections follow Alkauskas, Yan and Van de Walle (Phys. Rev. B 90, 075202), on each method's anharmonic curves. All take HSE06's electron–phonon coupling with the bands within 26 meV of the edge, uncorrected for the cell's charge, and a point charge's Sommerfeld factor at HSE06's harmonic mean mass. That analysis is by our own code. There is no spin–orbit coupling, dispersion term, vibrational entropy or narrowing of the gap by vibrations.", "lab_check": {"result": "This kind missed most of the marks that were set before it was compared with measurements. Only its levels passed. The figures are HSE06's, mostly for Si, Ge and GaN, and no gate oxide or silicon nitride was checked.", "levels": "Passed in HSE06 and DD-r²SCAN, and missed in the other two. 55 of 57 were found, and missed by 0.13 eV on average (10% of the gap), and by up to 0.67. DD-r²SCAN's missed by 0.13, HISS's by 0.18 and r²SCAN's by 0.28. Differences within a host missed by 0.14 eV, which is 90% of their mean size, though those over 0.2 eV had the right sign in 93% of pairs. The only three in oxides (Ga₂O₃ and ZnO) were all about 0.4 eV too shallow (34 to 71% of their depth). HSE06's gaps of GaN and AlN are 8% too narrow, and the other hybrids' 5 to 16% too wide. Oxides' gaps may be further off.", "relaxation_energies": "Missed. 20 were too large by 0.17 eV on average (53% of the measured mean), as an offset and not a factor, and the other hybrids' were larger still. In GaN about 0.07 eV of that comes from how the measured ones are defined. Changes within a host were good to 28%, and those over 0.1 eV had the right sign in 96% of pairs. Ten phonon energies were 37% too low, largely as they leave out the ions beyond the cell.", "light": "Missed. All 16 energies were too low, by 0.45 eV on average (17%; DD-r²SCAN's missed by 12% and HISS's by 11%) and by up to 1.3 in ZnO, though changes over 0.2 eV within a host all had the right sign. Ten widths in GaN were within 11% on average, but their order was unreliable.", "cross_sections": "Missed badly. 30 of 44 got a value. The 16 that release under three times their relaxation energy were off by a median factor of 10, and by up to 10⁵. The other 14 were off by a median factor of about 6,000, and by up to 10¹⁰ or more, nearly all too low, as were all 7 at attractive centres.", "barriers": "Missed. The cross-sections' own had a value for only 11, which missed by 0.02 eV on average, or as much as their size. Of the 16 classical barriers on the curves, 8 were under 0.1 eV, and the rest were 0.12 to 2.3 eV. So a high barrier or a small cross-section here doesn't show that the real capture is slow."}, "known_error": "A random sample, of 69 levels of 25 defects, was repeated in HSE06 in a cell about twice as large, at one k-point. In gaps over 2 eV the levels moved by 0.3% of the gap on average, the relaxation energies by 1.5% of their mean and the barriers by 5% of theirs. In narrower gaps those were 1.3%, 7% and 27%, the last mostly in a few cases. Cross-sections typically moved under twofold, but at worst by over 10⁵ (in Ge). By the later, fuller set of those repeats, about one in nine distances between the minima, and one in seven Huang–Rhys factors, moved by 10% or more. Searching 26 crossings in all coordinates changed their barriers by about 20% of their mean, and lowered 5 by over 0.1 eV. In a small cell, VASP's HSE06 repeated 172 sums of the two relaxation energies to 0.3% of their mean in the wider gaps, and to 0.5% in the narrower. In one more it ended in another electronic state, and was 55% higher. A barrier that rests on an extended curve is rough. Searching 61 defects again, with three times the random moves, found a lower state at 7 of their 183 stable charges (4%).", "definitions": "Q is the mass-weighted distance along the straight line from the higher charge's minimum (x = 0) to the lower's (x = 1). A charge's relaxation energy is its energy at the other's structure above its own minimum. Its phonon energy is from the cell's curvature along Q about that minimum, and its Huang–Rhys factor counts the phonons in its relaxation. A barrier on the curves is the least classical energy at which the two states meet, with the carrier at its band's edge. Tunnelling or a crossing off the line can make a real activation energy far lower, and a repulsive centre's field adds to it. Marcus's is (released − λ)²/4λ, for the mean relaxation energy λ, where the two are within twofold. A capture is inverted if it releases more than the final charge's relaxation energy. Light's energies are vertical ones, between the level and that band's edge. They're given where they lie in the gap and both charges keep the carrier on the defect, and don't show that it glows. A width is at half height, for a Gaussian. It takes one vibration along the line for all those in the cell, and so is narrower than they would give wherever soft and stiff ones both take part. A cross-section is for direct capture by many phonons alone, into one final structure, and is the coefficient over √(3kT/m), with the density-of-states mass. It leaves out capture through excited or hydrogen-like states, other vibrations, Auger capture and light, so a real one can be far larger. The carrier is taken to be in its band, though many oxides trap holes by themselves. A host's atom between the sites, with an empty site beside it, has sometimes just swung aside by about 1 Å, with its bonds whole. A small v is a vacancy.", "notes_with_values_in_HSE06_unless_they_name_another_method": ["Some of these results are doubtful; see the notes after them."], "band_gap_eV": {"HSE06": 5.59, "DD-r²SCAN": 6.65, "HISS": 6.62, "r²SCAN": 4.91}, "level_above_valence_band_eV": {"HSE06": 2.75, "DD-r²SCAN": 3.33, "HISS": 3.27, "r²SCAN": 2.27}, "distance_between_the_minima_u½Å": {"HSE06": 1.62, "DD-r²SCAN": 1.61, "HISS": 1.58, "r²SCAN": 1.48}, "longest_move_of_an_atom_Å": {"HSE06": 0.2, "DD-r²SCAN": 0.2, "HISS": 0.19, "r²SCAN": 0.19}, "part_of_each_relaxation_energy_from_ions_beyond_the_cell_eV": 0.2, "states": [{"charge": -2, "net_spin_μB": 1, "structure_in_HSE06": "One Sc lies 0.30 Å from a 4-fold site of Al, with 5 N at 1.93 to 2.72 Å. A 4-fold site of Al is empty, 2.79 Å from the Sc.", "relaxation_energy_eV": {"HSE06": 0.7, "DD-r²SCAN": 0.85, "HISS": 0.91, "r²SCAN": 0.52}, "phonon_energy_meV": {"HSE06": 44, "DD-r²SCAN": 47, "HISS": 49, "r²SCAN": 41}, "Huang_Rhys_factor": {"HSE06": 13.0, "DD-r²SCAN": 16.0, "HISS": 16.0, "r²SCAN": 9.8}}, {"charge": -3, "net_spin_μB": 0, "structure_in_HSE06": "One Sc lies 0.33 Å from a 4-fold site of Al, with 5 N at 1.93 to 2.66 Å. A 4-fold site of Al is empty, 2.77 Å from the Sc.", "relaxation_energy_eV": {"HSE06": 0.85, "DD-r²SCAN": 0.9, "HISS": 0.94, "r²SCAN": 0.72}, "phonon_energy_meV": {"HSE06": 47, "DD-r²SCAN": 49, "HISS": 52, "r²SCAN": 46}, "Huang_Rhys_factor": {"HSE06": 16.0, "DD-r²SCAN": 16.0, "HISS": 16.0, "r²SCAN": 13.0}}], "electron_capture": {"reaction": "Sc_Al–v_Al(-2) + e⁻ → Sc_Al–v_Al(-3)", "centre": "repulsive", "energy_released_eV": {"HSE06": 2.84, "DD-r²SCAN": 3.32, "HISS": 3.34, "r²SCAN": 2.64}, "Marcus's_barrier_eV": {"HSE06": 1.38, "DD-r²SCAN": 1.7, "HISS": 1.57, "r²SCAN": 1.63}, "emitted_light_eV": {"HSE06": 2.0, "DD-r²SCAN": 2.42, "HISS": 2.4, "r²SCAN": 1.92}, "its_width_at_0_K_eV": {"HSE06": 0.54, "DD-r²SCAN": 0.55, "HISS": 0.57, "r²SCAN": 0.51}, "absorbed_light_that_frees_the_carrier_eV": {"HSE06": 3.55, "DD-r²SCAN": 4.17, "HISS": 4.26, "r²SCAN": 3.16}, "doubts_on_the_cross_section": "In HSE06 the capture releases over three times its relaxation energy, where one vibration gives far too little, and other routes usually take over. The coupling along the line is very weak, as it is where symmetry forbids it, so other vibrations, or a band just past the edge, may carry the capture.", "direct_multiphonon_cross_section_at_300_K_cm²": {"HSE06": "under 1e-24", "DD-r²SCAN": "under 1e-24", "HISS": "under 1e-24", "r²SCAN": "under 1e-24"}, "in_HSE06": {"coupling_eV_per_u½Å": 0.0028, "coupling_taken_at": "Sc_Al–v_Al(-2)", "Sommerfeld_factor_at_300_K": 0.00012}}, "hole_capture": {"reaction": "Sc_Al–v_Al(-3) + h⁺ → Sc_Al–v_Al(-2)", "centre": "attractive", "energy_released_eV": {"HSE06": 2.75, "DD-r²SCAN": 3.33, "HISS": 3.27, "r²SCAN": 2.27}, "barrier_rests_on_an_extended_curve_in": "HSE06, DD-r²SCAN and HISS", "barrier_on_the_curves_eV": {"HSE06": "1.5 to over 2.5, by where the extension begins", "DD-r²SCAN": "over 2.5", "r²SCAN": "not found, as too few points count"}, "Marcus's_barrier_eV": {"HSE06": 1.25, "DD-r²SCAN": 1.71, "HISS": 1.48, "r²SCAN": 1.09}, "emitted_light_eV": {"HSE06": 2.05, "DD-r²SCAN": 2.48, "HISS": 2.36, "r²SCAN": 1.74}, "its_width_at_0_K_eV": {"DD-r²SCAN": 0.5, "HISS": 0.56, "r²SCAN": 0.4}, "absorbed_light_that_frees_the_carrier_eV": {"HSE06": 3.6, "DD-r²SCAN": 4.23, "HISS": 4.22, "r²SCAN": 2.99}, "doubts_on_the_cross_section": "An attractive centre often captures much faster through its hydrogen-like states.", "direct_multiphonon_cross_section_at_300_K_cm²": {"DD-r²SCAN": "under 1e-24", "HISS": "under 1e-24"}, "in_HSE06": {"coupling_eV_per_u½Å": 0.012, "coupling_taken_at": "Sc_Al–v_Al(-2)", "Sommerfeld_factor_at_300_K": 47.0}}, "agreement_between_methods": {"the_level_lies": {"in the gap's lower half": "HSE06, HISS and r²SCAN", "in the gap's upper half": "DD-r²SCAN"}, "the_lower_barrier_on_the_curves_is": {"the electron's": "DD-r²SCAN and HISS"}, "the_electron's_capture_is": {"inverted": "HSE06, DD-r²SCAN, HISS and r²SCAN"}, "the_hole's_capture_is": {"inverted": "HSE06, DD-r²SCAN, HISS and r²SCAN"}, "range_of_λ_among_the_hybrids_as_percent_of_its_mean": 18}, "atoms_in_HSE06": {"orbital_that_takes_the_carrier": "By Löwdin's projections at x = 0.5 and one k-point, which can make like atoms differ, it has 69% on N6 (mostly p) and 5% on N5 (mostly p), and 2% on the half of the atoms that is furthest from the defect.", "bonds_and_near_distances_that_change_most_Å_from_-2_to_-3": ["Al4–N1 2.663 → 2.313", "N5–N1 3.396 → 3.565", "N2–N1 3.475 → 3.612", "N1–N6 3.448 → 3.571", "Al4–N8 1.988 → 2.101", "Al1–N6 1.887 → 1.798", "N6–Al2 1.866 → 1.783", "Al3–N6 1.867 → 1.785", "N2–Sc1 2.718 → 2.661"], "shortest_distances_between_a_vacancy's_neighbours_Å": ["N–N 3.44 → 3.47 (3.11 in the perfect crystal)", "N–N 3.40 → 3.56 (3.07 in the perfect crystal)", "N–N 3.49 → 3.48 (3.11 in the perfect crystal)", "N–N 3.51 → 3.49 (3.11 in the perfect crystal)", "N–N 3.45 → 3.57 (3.07 in the perfect crystal)", "N–N 3.47 → 3.61 (3.07 in the perfect crystal)"], "columns": "atom | place at x = 0, in Å from the defect's middle | move to x = 1, in Å | moments at x = 0 and 1, in μB | Bader charges likewise", "nearest_atoms": ["Sc1 | -0.74 -0.43 1.10 | -0.01 -0.01 -0.03 | 0.00 0.00 | 1.93 1.94", "N1 | 0.91 0.55 1.08 | 0.00 -0.02 0.20 | 0.02 0.00 | -2.20 -2.25", "N2 | -0.99 -0.56 -1.60 | -0.01 -0.02 0.03 | 0.01 0.00 | -2.40 -2.41", "N3 | -2.53 0.55 0.75 | 0.00 0.00 0.00 | 0.00 0.00 | -2.37 -2.37", "N4 | -0.79 -2.47 0.74 | 0.00 -0.01 0.00 | 0.00 0.00 | -2.37 -2.37", "N5 | 2.46 -0.55 -1.73 | 0.01 -0.03 0.01 | 0.02 0.00 | -2.40 -2.42", "N6 | 0.75 2.49 -1.77 | 0.00 -0.05 0.04 | 0.72 0.00 | -1.76 -2.42", "N7 | -0.83 -0.48 3.31 | -0.03 -0.02 -0.01 | 0.00 0.00 | -2.39 -2.39", "Al1 | 0.75 2.21 -3.63 | 0.00 0.01 0.12 | 0.03 0.00 | 2.48 2.48", "Al2 | -0.86 3.12 -1.06 | 0.07 -0.01 -0.04 | 0.03 0.00 | 2.48 2.48", "Al3 | 2.35 3.13 -1.06 | -0.08 -0.01 -0.04 | 0.03 0.00 | 2.48 2.48", "Al4 | 0.75 0.44 3.74 | 0.00 0.00 -0.15 | 0.00 0.00 | 2.48 2.49", "N8 | 0.75 0.44 5.73 | 0.00 0.00 -0.04 | 0.00 0.00 | -2.48 -2.47"]}, "curves_in_HSE06": {"columns": "x | Q in u½Å | the cell's energy in eV above its own minimum, of Sc_Al–v_Al(-2) | of Sc_Al–v_Al(-3). Brackets mark a point that the curve leaves out, as one charge's electrons are changing their state there or before it, and a dash one that wasn't obtained.", "points": ["-1.98 | -3.19 | 2.609 | 5.622", "-1.47 | -2.37 | 1.408 | 3.859", "-0.97 | -1.57 | 0.608 | 2.475", "-0.48 | -0.78 | 0.147 | 1.407", "0.00 | 0.00 | 0.000 | 0.649", "0.25 | 0.40 | 0.037 | 0.369", "0.50 | 0.81 | 0.147 | 0.166", "0.75 | 1.21 | 0.318 | 0.042", "1.00 | 1.62 | (0.504) | 0.000", "1.46 | 2.36 | (0.815) | 0.153", "1.89 | 3.06 | – | 0.632", "2.29 | 3.70 | – | 1.449", "2.66 | 4.30 | – | 2.670"]}, "host_crystal": {"primitive_cell_Å": ["3.1071 0.0000 0.0000", "-1.5536 2.6908 0.0000", "0.0000 0.0000 4.9789"], "supercell_matrix": [[-4, 0, 0], [1, -2, 2], [2, 5, 0]], "nearest_image_Å": 12.4, "means_over_directions_in_r²SCAN": {"optical_permittivity": 4.24, "static_permittivity": 8.23, "mean_longitudinal_optical_phonon_meV": 113}, "masses_of_one_band_and_valley_in_HSE06": {"electron": {"density_of_states": 0.3, "harmonic_mean": 0.3}, "hole": {"density_of_states": 1.6, "harmonic_mean": 0.64}}}, "notes_on_the_results": {"notes_with_values_in_HSE06_unless_they_name_another_method": ["This Sc_Al–v_Al(-2) lies 0.03 eV above the lowest that was found at that charge. The level between the two charges' lowest states is at 2.78 eV from the valence band's edge.", "In HSE06 the range of the hole's barrier includes an extension from a point at which two orbitals seem to mix, which tends to be too high.", "In HSE06 the carrier changes its orbital on the defect between the minima. The curves keep to one orbital, so barriers beyond that change are less sure.", "In r²SCAN the carrier moves to other atoms on the way to the valence band, and the curves follow it. Its first orbital might give a lower barrier."]}, "run_times": ["HSE06 relaxation and search for lower electronic states in our DFT code, 3 runs (159 atoms): 16 to 31 s each on one H100.", "HSE06 in our DFT code: both charges' relaxations, the points of both curves, and the searches for lower electronic states (159 atoms): 132 s on one H100.", "HSE06 relaxation of the perfect supercell, and band edges in the primitive cell, in our DFT code (160 atoms): 16 s on one H200.", "HSE06 electron–phonon couplings with the band edges in our DFT code (159 atoms): 81 s on one H100.", "DD-r²SCAN in our DFT code: both charges' relaxations, the points of both curves, and the searches for lower electronic states (159 atoms): 159 s on one H100.", "DD-r²SCAN relaxation of the perfect supercell, and band edges in the primitive cell, in our DFT code (160 atoms): 17 s on one H200.", "HISS in our DFT code: both charges' relaxations, the points of both curves, and the searches for lower electronic states (159 atoms): 160 s on one H100.", "HISS relaxation of the perfect supercell, and band edges in the primitive cell, in our DFT code (160 atoms): 34 s on one H200.", "r²SCAN in our DFT code: both charges' relaxations, the points of both curves, and the searches for lower electronic states (159 atoms): 492 s on 32 vCPUs (Intel Xeon 6975P-C).", "r²SCAN relaxation of the perfect supercell, and band edges in the primitive cell, in our DFT code (160 atoms): 12 s on one H200."]}